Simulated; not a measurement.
{"title": "Diffusion of Ca through Pd₂Si, by Pd vacancies", "series": ["Ca in silicides, on a metal's site", "Guests in Pd₂Si, on the Pd site"], "method": "Plane-wave PAW DFT in our DFT code, in a neutral periodic cell of the ideal crystal, of fixed size, at 0 K, with no zero-point energy or spin–orbit coupling. The learned potential PET-OMat-S 1.0 proposed starting structures, and gives none of the values. r²SCAN relaxed them with quicker settings: a 2×2×2 k-mesh, a smearing of 0.2 eV, coarser grids, larger cores for a host's late metals, and plane waves that fade out around 390 eV. r²SCAN's energies are single points at those structures, on a 6×6×5 mesh (interpolated from a coarser one) with that cutoff at 390 eV and a search for lower electronic and magnetic states, and are extrapolated from a smearing of 0.1 eV to none. PBEsol, RPBE and optB86b-vdW gave single points on the coarse mesh, with spin only where r²SCAN has moments and with those structures stretched to each one's own lattice, and take r²SCAN's correction for the mesh.", "search": "The potential found 25 forms and tried 106 paths between them. r²SCAN then made 28 relaxations, screened the saddles that could matter by single points, and made 27 climbing-image elastic bands, from bent starts. No saddle's vibrations were calculated. The search allows one vacancy, within 5.1 Å of the guest, and at most one host atom on a wrong site, so it leaves out clusters of vacancies. This is diffusion through the perfect lattice, while in a real film grain boundaries are often much faster.", "definitions": "The migration barrier is the highest saddle of the lowest path found on which the guest can travel without end, over the defect's lowest form. The pair has to travel as a whole, so the vacancy must also get round the guest, or leave it and come back. A binding energy is positive where the two attract. The activation energies are the highest saddle over the lone guest on its site, with and without the cost of making the vacancy, and hold at low temperature while few guests are paired. But where a vacancy costs less than the binding energy, most guests on these sites are paired in equilibrium, so the one with equilibrium vacancies counts from the pair, and equals the migration barrier. Clusters aren't allowed for. A guest that prefers another sort of site has to pay that difference too. A removed host atom goes to a reservoir at either of two limits. Each is where the host meets that pure element (face-centred cubic Pd; diamond-cubic Si) or, if that comes first, where the other element's vacancies cost nothing. Each method has its own limits, which are named as in r²SCAN. These are outer bounds, which ignore antisites, the host's other compounds and any that the guest would form. A relaxation volume is by how much the defect would swell the crystal at a fixed shape (which the bulk modulus also assumes), and directions are on the conventional cell's three axes.", "known_errors": "Against measurements, the main method's activation energies with equilibrium vacancies, taken at a pure element's chemical potential or midway between the two and not at these records' narrower limits, were 51% off on average (2.25 eV, and at worst 101% too high, for Mo in MoSi₂) for 10 cases in TiC, ZrC, NbC, NiAl, MoSi₂, TiSi₂, CoSi₂ and TiN, and 9 were too high. That misses our mark for the values. The other functionals erred alike. The cell's size and the search's limits explain a part. The rest, which wasn't tested, is probably that real samples are off stoichiometry, and diffuse by clusters of defects or along boundaries. So diffusion in a real film may be many decades faster. The barrier wasn't checked apart from the other terms. In tests, a final mesh 1.6 times as dense moved 9 barriers by 0.01 eV on average (0.4% of their size, and 0.03 eV at most), and 21 vacancies' formation energies by 0.03 eV on average (1.4% of their size, and 0.13 eV at most). Cells of twice the size moved 14 barriers by 0.09 eV on average (3.0% of their size, and 0.39 eV at most), and 12 vacancies' formation energies by 0.07 eV on average (2.3% of their size, and 0.29 eV at most). VASP in our DFT code's place moved 7 barriers by 0.01 eV on average (0.3% of their size, and 0.02 eV at most), and 4 vacancies' formation energies by 0.01 eV on average (0.3% of their size, and 0.02 eV at most). The search can miss a lower path or form. Of 53 routes that a test searched again, twice as hard and with other potentials, 4 ended with a saddle or a resting form over 0.1 eV lower, and 2 with one that much higher, by up to 23% of the barrier. Binding energies are less sure in proportion. The denser mesh moved 7 of them by 0.03 eV on average (9% of their size, and 0.06 eV at most), and the larger cells moved 10 by 0.04 eV (10%, and 0.14 eV at most).", "doubts": ["Some of these results are doubtful; see the notes after them."], "host": {"name": "Pd₂Si", "structure": "Fe₂P type", "space_group": "P-62m (189)", "r²SCAN lattice constants, Å": [6.468, 6.468, 3.505], "r²SCAN bulk modulus, GPa": 194, "supercell": "108 sites, at least 11.2 Å from their images", "formation energy, eV per atom": {"r²SCAN": -0.69, "PBEsol": -0.76, "RPBE": -0.66, "optB86b-vdW": -0.67}, "r²SCAN mean Bader charges, e": {"Pd": -0.39, "Si": 0.78}, "r²SCAN chemical potentials, in eV from the pure elements'": {"Pd-rich": {"Pd": 0.0, "Si": -2.08}, "Si-rich": {"Pd": -1.04, "Si": 0.0}}}, "values": {"migration barrier, eV": {"r²SCAN": 1.11, "PBEsol": 1.22, "RPBE": 1.01, "optB86b-vdW": 1.09}, "vacancy's formation energy, eV": {"against pure Pd": {"r²SCAN": 1.58, "PBEsol": 1.71, "RPBE": 1.44, "optB86b-vdW": 1.64}, "Pd-rich": {"r²SCAN": 1.58, "PBEsol": 1.71, "RPBE": 1.44, "optB86b-vdW": 1.64}, "Si-rich": {"r²SCAN": 0.54, "PBEsol": 0.57, "RPBE": 0.45}}, "activation energy with equilibrium vacancies, eV": {"Pd-rich": {"r²SCAN": 2.35, "PBEsol": 2.83, "RPBE": 2.15, "optB86b-vdW": 2.58}, "Si-rich": {"r²SCAN": 1.31, "PBEsol": 1.68, "RPBE": 1.16, "optB86b-vdW": 1.57}}, "binding energy of the lowest pair, eV": {"r²SCAN": 0.33, "PBEsol": 0.11, "RPBE": 0.31, "optB86b-vdW": 0.14}, "activation energy at a fixed concentration of vacancies, eV": {"r²SCAN": 0.78, "PBEsol": 1.12, "RPBE": 0.7, "optB86b-vdW": 0.95}, "the path's highest hop that moves the guest": {"in which": "the guest moves 2.39 Å", "its top over the lowest pair, eV": {"r²SCAN": 0.42, "PBEsol": 0.5, "RPBE": 0.39, "optB86b-vdW": 0.5}}, "directions": "That barrier is for travel within the (0 0 1) plane or any equivalent. A vacancy that goes further than 5.1 Å from the guest wasn't tried, and might open more directions at that barrier.", "migration barrier in all three dimensions (an upper bound), eV": {"r²SCAN": 2.34, "PBEsol": 2.16, "RPBE": 2.12, "optB86b-vdW": 2.02}}, "rates": {"about": "Each is log₁₀ of a rate in s⁻¹, as ν exp(−E/kT) with that functional's energy. ν is 2.5 THz, the frequency in a sine-shaped well of the limiting hop's r²SCAN height, length and mass. That leaves out the entropy and the number of equivalent hops, which can add two or more decades, and an error of 0.1 eV is 0.75 decades at 400 °C.", "one pair's passages over the highest saddle": {"100 °C": {"r²SCAN": -2.6, "PBEsol": -4.1, "RPBE": -1.3, "optB86b-vdW": -2.3}, "400 °C": {"r²SCAN": 4.1, "PBEsol": 3.2, "RPBE": 4.8, "optB86b-vdW": 4.2}, "800 °C": {"r²SCAN": 7.2, "PBEsol": 6.6, "RPBE": 7.6, "optB86b-vdW": 7.3}}}, "the lowest form, in r²SCAN": {"form": "The guest lies off the sites, 0.96 Å from the nearest. Empty or shared sites: Pd (1.0 Å from the guest), Si (1.8 Å from the guest), Pd (2.1 Å from the guest). An atom of Si (3.0 Å from the guest) lies off the sites, 2.31 Å from an atom of Pd.", "guest's nearest atoms' distances, Å": {"Pd": [2.85, 2.85, 2.98, 3.13, 3.17, 3.23, 3.29, 3.3, 3.68, 3.68], "Si": [2.97, 3.0, 3.02, 3.23, 3.31, 3.33]}, "guest's Bader charge, e": 1.4, "guest's Bader volume, Å³": 12.7, "guest's moment, μB": 0.0, "relaxation volume, Å³": 10.0, "atoms around the guest (x y z from it, Å)": "Pd -2.28 0.94 1.42; Pd 1.61 -0.51 -2.30; Si 0.06 -2.62 1.40; Pd 2.31 1.80 -0.52; Si 0.07 1.34 -2.68; Si -0.06 1.40 2.68; Pd 1.79 -2.55 -0.33; Pd -0.58 -0.88 2.99; Si -3.16 -0.51 -0.43; Pd -1.38 2.89 -0.48; Pd -2.25 0.90 -2.22; Pd -2.31 -2.02 1.20; Si 3.24 -0.52 -0.45; Si 0.14 -2.46 -2.24"}, "the highest saddle, in r²SCAN": {"on a hop in which": "an atom of Pd moves 2.51 Å", "guest's nearest atoms' distances, Å": {"Pd": [2.78, 2.8, 2.86, 2.91, 3.08, 3.16, 3.23, 3.27, 3.28, 3.56], "Si": [2.97, 3.01, 3.11, 3.12, 3.14, 3.53]}, "guest's Bader charge, e": 1.37, "guest's Bader volume, Å³": 12.0, "guest's moment, μB": 0.0, "relaxation volume, Å³": 12.5, "atoms around the guest (x y z from it, Å)": "Pd 1.93 -0.45 1.94; Pd 1.92 -0.46 -1.98; Pd -1.98 1.01 1.79; Pd -1.99 0.99 -1.87; Si -2.94 -0.44 -0.04; Si 0.38 1.38 -2.65; Pd 0.36 2.88 1.01; Si 0.42 -2.46 1.85; Si 0.39 1.35 2.78; Si 0.42 -2.46 -1.91; Pd 2.60 1.78 -0.03; Pd -2.01 -1.96 1.60; Pd 2.07 -2.54 -0.02; Pd -2.01 -1.96 -1.69"}, "path": {"about": "Energies here are r²SCAN's with the quicker settings, over form A, which is the lowest with the final ones. These hops can be repeated without end, and each round advances the guest by 3.23 Å along [1 1 0] on average.", "forms": {"A": {"energy, eV": 0.0, "form": "The guest lies off the sites, 0.96 Å from the nearest. Empty or shared sites: Pd (1.0 Å from the guest), Si (1.8 Å from the guest), Pd (2.1 Å from the guest). An atom of Si (3.0 Å from the guest) lies off the sites, 2.31 Å from an atom of Pd."}, "B": {"energy, eV": 0.16, "form": "The guest is on a site of Pd, 0.37 Å from its centre. Empty site: Pd (2.5 Å from the guest)."}, "C": {"energy, eV": 0.3, "form": "The guest is on a site of Pd, 0.22 Å from its centre. Empty site: Pd (4.8 Å from the guest)."}, "D": {"energy, eV": 0.26, "form": "The guest is on a site of Pd, 0.21 Å from its centre. Empty site: Pd (4.6 Å from the guest)."}, "E": {"energy, eV": 0.33, "form": "The guest is on a site of Pd, 0.57 Å from its centre. Empty or shared sites: Si (2.3 Å from the guest), Si (2.3 Å from the guest), Pd (3.0 Å from the guest). An atom of Si (3.0 Å from the guest) lies off the sites, 2.39 Å from an atom of Pd. An atom of Si (3.0 Å from the guest) lies off the sites, 2.39 Å from an atom of Pd."}, "F": {"energy, eV": 0.2, "form": "The guest is on a site of Pd, 0.62 Å from its centre. Empty or shared sites: Si (2.2 Å from the guest), Si (2.2 Å from the guest), Pd (2.9 Å from the guest). An atom of Si (3.0 Å from the guest) lies off the sites, 2.38 Å from an atom of Pd. An atom of Si (3.0 Å from the guest) lies off the sites, 2.38 Å from an atom of Pd."}}, "hops": [{"from": "A", "to": "B", "in which": "an atom of Si moves 1.02 Å", "top, eV": 0.17}, {"from": "B", "to": "A", "in which": "an atom of Si moves 1.02 Å", "top, eV": 0.17}, {"from": "A", "to": "C", "in which": "an atom of Pd moves 2.75 Å and an atom of Si moves 1.11 Å", "top, eV": 0.91}, {"from": "C", "to": "D", "in which": "an atom of Pd moves 2.68 Å", "top, eV": 1.11}, {"from": "D", "to": "E", "in which": "an atom of Pd moves 2.51 Å", "top, eV": 1.12}, {"from": "E", "to": "F", "in which": "the guest moves 2.39 Å", "top, eV": 0.42}, {"from": "F", "to": "D", "in which": "an atom of Pd moves 2.61 Å", "top, eV": 0.78}, {"from": "D", "to": "C", "in which": "an atom of Pd moves 2.68 Å", "top, eV": 1.11}, {"from": "C", "to": "A", "in which": "an atom of Pd moves 2.75 Å and an atom of Si moves 1.11 Å", "top, eV": 0.91}]}, "notes_on_the_results": {"doubts": ["The host's atoms are arranged otherwise in the lowest pair than round the lone vacancy. The other methods take r²SCAN's choice for each, which may itself make their binding energies differ."]}, "run_times": ["r²SCAN relaxation of the perfect supercell, in our DFT code (108 atoms): 83 s on 16 vCPUs (AMD EPYC).", "r²SCAN single points at the full cutoff, on the fine mesh with a search for lower electronic states, and on the coarse mesh, in our DFT code, 9 runs (107 to 108 atoms): 27 to 36 s each on one H100.", "single points in PBEsol, RPBE, optB86b-vdW, in our DFT code, 4 runs (107 to 108 atoms): 11 to 35 s each on one H100.", "relaxations of a reference crystal or molecule in each functional, in our DFT code, 8 runs (1 to 9 atoms): 5 to 43 s each on 8 vCPUs (AMD EPYC, Intel Xeon, Intel Xeon 6975P-C).", "a search for forms and paths with the learned potential PET-OMat-S 1.0, which only proposes structures (107 atoms): 1,382 s on 8 vCPUs (AMD EPYC).", "a stretch of the search for the lowest path, which is many r²SCAN relaxations and elastic bands, in our DFT code (107 atoms): 553 s on one H100.", "a search for single sites' forms with the learned potential PET-OMat-S 1.0, which only proposes structures, 2 runs (107 to 108 atoms): 184 to 696 s each on 4 vCPUs (AMD EPYC, Intel Xeon).", "r²SCAN relaxations of one site, in our DFT code, 2 runs (107 to 108 atoms): 475 to 579 s each on 8 vCPUs (AMD EPYC 9755, Intel Xeon)."]}